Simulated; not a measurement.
{"formula": "NiRhF6", "space_group": "Fm-3m", "property": "electric field gradients and quadrupole couplings", "method": {"name": "r²SCAN+U (U = 2.4 eV on Ni)", "program": "our DFT code", "known_error": "In our tests on 74 crystals, none a known magnet or with a U, 83 quadrupole couplings lay typically 10% from the measured ones, but small ones can be far off, and in four salts with nearly degenerate d orbitals Fe's Mössbauer splittings were mostly 1.6 to 3 times too large."}, "notes": ["The gradients are for atoms at rest. Vzz is the tensor's principal value of largest size. A coupling is the size of eQVzz/h, for the isotope's tabulated quadrupole moment Q (Stone, IAEA, INDC(NDS)-0833, 2021).", "The gradient at Ni is less sure than the known error says. In our repeats of gradients over 0.3 × 10²¹ V/m² that passed our other checks, our DFT code's and VASP's sizes differed by over a quarter at 17 of 48 sites of Ni and 12 of 44 of Ir, against 4% of all others.", "The remaining notes are on the crystal's structure and ground state.", "r²SCAN+U can choose the wrong magnetic order, or give one to a crystal that really has none."], "caution": "The crystal's structure or ground state is in some doubt; see the notes after the results.", "structure": {"cell": {"a": 7.786}, "sites": [["Ni", "4a", 0, 0, 0], ["Rh", "4b", 0.5, 0.5, 0.5], ["F", "24e", 0.2543, 0, 0]], "relaxed_in": "r²SCAN+U (U = 2.4 eV on Ni)", "starting_structure": "a calculated one from the Alexandria database"}, "values": {"sites": {"Ni": {"Vzz_1e21_V_per_m2": -3.37, "asymmetry": 0.0, "isotope": "61Ni", "quadrupole_coupling_size_MHz": 13.2, "highest_NQR_line_MHz": 6.6}, "Rh": {"Vzz_1e21_V_per_m2": -25.3, "asymmetry": 0.0}, "F": {"Vzz_1e21_V_per_m2": 23.1, "asymmetry": 0.0, "Vzz_axis": "along ⟨100⟩ (along its bonds to Ni and Rh)"}}}, "ground_state": {"method": "r²SCAN+U", "program": "our DFT code", "energy_above_hull_meV_per_atom": 74, "magnetic_order": "ferromagnetic"}, "notes_on_the_results": {"notes": ["Among the atoms of F, Vzz lies along 3 different directions.", "By Löwdin's projections, F's p orbital along the axis of Vzz holds 1.68 electrons, and the two across it 1.99 each on average. These counts move charge from anions to cations, so they compare only between sites with like neighbours, and to about 0.03 electron. In our tests such counts followed large changes of a gradient, but not always those of about 10%.", "The gradients are those of the magnetic state, whose order, uneven filling of the orbitals or slight distortion can give a site a gradient or an asymmetry that the structure's symmetry forbids. Where it makes a site's atoms differ, the largest is given. Vzz runs from +20.6 to +23.1 at F. An NQR line leaves out the hyperfine field of that order, which would split it.", "The remaining notes are on the crystal's structure and ground state.", "The crystal lies 74 meV per atom above another structure of this formula, one from the Materials Project in space group R-3.", "A distortion to a lower symmetry shifts atoms by up to 0.03 Å, which is averaged out in the structure that is given.", "The electrons with a U may settle in several states, and this is the lowest that a search found in this cell.", "The crystal has moments on Rh, which has no U, and in our tests on such compounds the gap in r²SCAN+U was typically a third of HSE06's.", "The ground state leaves out spin–orbit coupling, which is strong on Rh, and can change or remove the moments, and with them the order and any gap."]}, "run_times": {"this_property": ["Our DFT code, r²SCAN+U single point with electric field gradients (8 atoms, 7×7×7 k-mesh, spin-polarised): 24 s on 4 vCPUs (Intel Xeon).", "Our DFT code, r²SCAN+U single point (8 atoms, 7×7×7 k-mesh, spin-polarised): 26 s on 4 vCPUs (AMD EPYC).", "Together these used 3.3 vCPU-minutes."]}}